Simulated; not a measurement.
{"formula": "Sr10Bi4O3", "space_group": "I4/mmm", "property": "surface energy and work function", "of": {"face": "(1 0 3)", "termination": "half a plane of Sr, with SrO at 0.45 Å beneath it as cut"}, "method": {"name": "r²SCAN+rVV10 on a slab", "program": "dft", "known_error": "In our r²SCAN tests, work functions were 0.2 eV too low on average and up to 0.7 (37 faces of 16 crystals), and five elements' mean surface energies within 21% of measurement; compounds' are untested."}, "notes": ["The surface stress is rough: in our test on one face of a metal, it went from 0.8 to 1.9 N/m with the mesh and the thickness.", "The cut leaves half of one plane on each side, and a face that ends in a whole plane can have very different values.", "The cut breaks 15.3 Sr–Bi (3.48 to 3.66 Å) and 4.8 Sr–O (2.53 to 3.11 Å) bonds per nm², for the two new faces together.", "The slab is bare and stoichiometric. A learned potential (PET-OMat) chose its cut and starting positions, from which r²SCAN+rVV10 relaxed it. A reconstruction may have been missed, and no other thickness was tried.", "The values leave out spin–orbit coupling."], "caution": "Some of these results are doubtful; see the notes after them.", "values": {"surface_energy_J_per_m2": 0.5, "work_function_eV": 2.47, "tensile_surface_stress_averaged_over_directions_N_per_m": 0.9, "outer_atoms_move_out_from_slab_middle_A": {"Sr": 0.18}}, "structure": {"cell": {"a": 5.062, "c": 38.423}, "sites": [["Sr", "4c", 0, 0.5, 0], ["Sr", "4e", 0, 0, 0.068], ["Sr", "4e", 0, 0, 0.2138], ["Sr", "8g", 0, 0.5, 0.1363], ["Bi", "4e", 0, 0, 0.3017], ["Bi", "4e", 0, 0, 0.4325], ["O", "2a", 0, 0, 0], ["O", "4e", 0, 0, 0.1329]], "relaxed_in": "r²SCAN+rVV10", "starting_structure": "a calculated one from the Alexandria database", "slab": {"atoms": 102, "thickness_A": 14.1, "surface_cell": {"a": 10.12, "b": 20.81, "gamma": 97.0}}}, "ground_state": {"method": "r²SCAN+rVV10", "program": "dft", "energy_above_hull_meV_per_atom": 78, "magnetic_order": "none"}, "notes_on_the_results": {"notes": ["Those differ slightly, which adds to the error of any difference between the runs, and can by itself fail a check.", "Another cut of this face gives 0.53 J/m², as the mean of its two sides."]}, "run_times": {"this_property": ["The learned potential PET-OMat, first guess at the structure, which DFT may not use (17 atoms): 16 s on 4 vCPUs (Intel Xeon).", "The learned potential PET-OMat, screening and relaxations of candidate slabs, 4 runs: from 2.2 min (at most 112 atoms, 1 face) to 7.5 min (at most 112 atoms, 12 faces) on 16 vCPUs (AMD EPYC), summing to 16 min.", "r²SCAN+rVV10 relaxation in a fixed cell (17 atoms, 64 k-points, cell with vacuum, 5 steps): 2.5 min on 4 vCPUs (Intel Xeon Platinum 8175M).", "r²SCAN+rVV10 relaxation in a fixed cell (51 atoms, 16 k-points, cell with vacuum, 6 steps): 14 min on 16 vCPUs (Intel Xeon).", "r²SCAN+rVV10 relaxation in a fixed cell, 3 runs (cell with vacuum): from 13 s (51 atoms, 16 k-points, 10 steps) to 18 s (102 atoms, 8 k-points, 11 steps) on one H100 GPU, summing to 46 s.", "r²SCAN+rVV10 single point, 4 runs (17 atoms): from 67 s (121 k-points, cell with vacuum) to 16 min (462 k-points) on 4 vCPUs, summing to 22 min.", "r²SCAN+rVV10 single point, 3 runs (cell with vacuum): from 2.5 min (51 atoms, 33 k-points) to 6.3 min (102 atoms, 22 k-points) on 16 vCPUs, summing to 12 min.", "r²SCAN+rVV10 single point, 3 runs: from 5 s (34 atoms, 286 k-points) to 11 s (102 atoms, 18 k-points, cell with vacuum) on one H100 GPU, summing to 22 s.", "r²SCAN+rVV10 relaxation in a fixed cell (17 atoms, 64 k-points, cell with vacuum, 6 steps): 5.8 min on 4 vCPUs (AMD EPYC 9R45).", "r²SCAN+rVV10 single point (17 atoms, 121 k-points, cell with vacuum): 2.7 min on 4 vCPUs (Intel Xeon 6975P-C).", "Together these used 13 vCPU-hours and 68 s of an H100.", "These runs were for 6 cuts of its faces together."]}}